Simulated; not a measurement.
{"formula": "TiTa2Cr", "space_group": "P4/mmm", "property": "magnetocrystalline anisotropy and orbital moments", "method": {"name": "r²SCAN with spin–orbit coupling, in the projected form, by second variation, summed by tetrahedra", "program": "dft", "known_error": "On 20 ferromagnetic metals in our tests, given their measured structures and orders, it had the measured easy direction for 16 and the anisotropy constant within a factor of two for 10, but another order can reverse its sign. r²SCAN has no unique form for spins that can tilt. On 60 random magnets with small cells, in the DFT code but with smearing, older PAW data and coarser k-meshes, the spin–orbit part in its multicollinear form, which we trust less, differed from the projected form's by a median of 21%, and had the other sign for 6. In the projected form, second variation came within 10% of self-consistent runs for 56 of the 58 of those that had both."}, "notes": ["With so heavy an element, second variation can be a third off a self-consistent result.", "The anisotropy is for 0 K, and includes the dipolar energy. We haven't tested the orbital moments against measurements.", "The remaining notes are on the crystal's structure and ground state.", "r²SCAN puts the magnetic metals Cr, Fe and Co too low in energy beside many of their compounds, so one that has been made can seem unstable, most of all where that element is among its competing phases.", "r²SCAN can give a metal moments that are too large, or that the real one lacks, and can choose the wrong order."], "caution": "The crystal's structure or ground state is in some doubt; see the notes after the results.", "values": {"anisotropy_constant_MJ_per_m3": -1.52, "anisotropy_energy_meV_per_magnetic_atom": -0.61, "easy_plane_at_right_angles_to": "c", "direction_is_clear_of_the_k_point_error": true, "orbital_moments_μB": {"spins along c": {"Ta": -0.014, "Cr": -0.014}, "spins along a": {"Ta": -0.01, "Cr": -0.029}}}, "structure": {"cell": {"a": 3.115, "c": 6.653}, "sites": [["Ti", "1a", 0, 0, 0], ["Ta", "2h", 0.5, 0.5, 0.2741], ["Cr", "1b", 0, 0, 0.5]], "relaxed_in": "r²SCAN", "starting_structure": "a calculated one from the Alexandria database"}, "ground_state": {"method": "r²SCAN", "program": "dft", "energy_above_hull_meV_per_atom": 107, "magnetic_order": "antiferromagnetic", "kind_of_order_is_decided_in_this_method": false}, "notes_on_the_results": {"notes": ["In the calculated order, spins are parallel out to 6.23 Å, and opposed in all of the Cr–Cr pairs at 6.65 Å and in none at 6.97 Å. The real crystal's pattern can be another.", "Spin–orbit coupling is added to the collinear state by second variation. In r²SCAN the spin moments within atomic spheres are Ta ±0.06, Cr ±0.68 μB.", "The spins lie in the plane at right angles to c. Along c they cost 0.61 meV per magnetic atom more, so K = −1.52 MJ/m³, to within about 0.11 from the k-points and how they are summed.", "In meV per magnetic atom, the energy along a less that along c is made of −0.57 from spin–orbit coupling in second variation with smearing, −0.04 from removing the smearing and +0.00 from the dipolar fields between the atoms (without a sample's shape). Half the change in each element's spin–orbit energy is Ti +0.00, Ta −0.42, Cr −0.11. That splits what two elements cause together equally between them, and would add up to the first part if second order were exact.", "Orbital moments are means over a site's atoms, projected on orthogonalised (Löwdin) atomic orbitals, in second variation, and positive where parallel to the atom's spin.", "The dipolar part is summed over the spin density of the run without spin–orbit coupling. It leaves out each atom's field on itself, taking an atom to be all the points that lie nearest to it.", "In its projected form, r²SCAN sees the spin density only along the direction that is being tested, so a tilt of the spins away from that direction has no exchange field.", "The finest k-mesh has 2,304 points. The directions' energies are summed on it by tetrahedra, which have no smearing but converge more slowly with the k-mesh. The density, the spin and orbital moments and the elements' shares have a Gaussian smearing of 0.1 eV. The PAW data and the cutoff, of 528 eV, are the defaults of the DFT code.", "The remaining notes are on the crystal's structure and ground state.", "The magnetic order is undecided, since the lowest states are too close to rank with confidence."]}, "run_times": {"this_property": ["r²SCAN single point (8 atoms, 288 k-points, spin-polarised): 58 s on 4 vCPUs (Intel Xeon).", "NumPy and SciPy, dipolar sum over the spin density: 7 s on 4 vCPUs (Intel Xeon).", "r²SCAN single point with force-theorem magnetic anisotropy, continued from the converged state (8 atoms, 288 k-points, 2,304-point k-mesh for the non-self-consistent bands, spin-polarised): 6.3 min on 4 vCPUs (Intel Xeon).", "Together these used 30 vCPU-minutes."]}}